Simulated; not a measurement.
{"conductor": "Ir (fcc)", "boundary": "Σ11 (113)[1-10] symmetric tilt boundary", "disorientation_deg": 50.5, "guest": "S", "series": ["The resistance that guests add to the Σ11 (113)[1-10] symmetric tilt boundary of Ir (fcc)", "The resistance that S adds to conductors' grain boundaries"], "method": "Landauer transmission at zero bias between two semi-infinite perfect crystals, from plane-wave PAW DFT in our DFT code, in r²SCAN, PBEsol, LAK (the meta-GGA of Lebeda, Aschebrock and Kümmel) and PBEsol+SOC (with spin–orbit coupling), all on one structure. The junction's potential comes from a slab of 43 atoms, with about 15 Å or more of each crystal, k-points that span 38 Å or more, a Gaussian smearing of 0.1 eV and no search for lower electronic states. Each crystal's potential comes from a bulk run of its own. The plane waves fade out smoothly around 570 eV in r²SCAN, 330 eV in PBEsol, 570 eV in LAK and 330 eV in PBEsol+SOC. The conductance per area, G, is averaged over the electrons' energies at 300 K, with the atoms at rest, and is summed over 1,298 inequivalent k-points in r²SCAN, which the program refined. With G₁ and G₂ the perfect crystals' ballistic conductances, the specific resistance is 1/G − (1/G₁ + 1/G₂)/2, a formula that takes the arriving electrons' directions to be randomised. 1 fΩ m² is 10⁻¹⁵ Ω m². Those sizes and methods are of the cell with 8.16 guests per nm². The clean boundary has the same cutoffs, in its own repeat.", "structure_found_by": "The clean boundary is flat, ordered and at 0 K. 2,755 trials on interatomic potentials, ranked by the learned potential PET-MAD, proposed its forms. r²SCAN relaxed the best in a periodic bicrystal, whose boundaries are about 13 Å apart, and this is the lowest that ended soundly, or the simplest that ties with it. It was then set between two perfect crystals at r²SCAN's lattice, which were held at the offset of that bicrystal's grains, and r²SCAN relaxed the 20 Å between them again, in a slab with about 7 Å or more of each. At 1.17 guests per nm², a learned potential proposed the guest's sites, r²SCAN relaxed 6 of them, and the lowest sound one was taken. Each denser cell starts from that site in a smaller repeat, with no new search, so it needn't be the lowest form at its coverage, and whether it would form wasn't calculated. Every cell was relaxed as a bicrystal with guests at one of its two boundaries, whose grains could part and slide, and then between perfect crystals as the clean one was. The guests are an ordered array, and not a random one. The dilute guest had no moment over 0.1 μB, so no cell has spin.", "tests": "On 15 ordered grain boundaries in 11 conductors, 25 Å of each crystal in the slab changed the resistance by at most 0.5%. Relaxing a region about 10 Å thicker around each of those boundaries changed its resistance by at most 2%. As a second code, SIESTA with TBtrans repeated 200 of our smaller ordered boundaries in PBEsol, on the same structures and by the same formula. Of those, 95 had a guest, and 183 were drawn at random. It gave no result on 2 more. Our DFT code's whole resistance differed from SIESTA's by a median 1.3%, and by at most 20%. In seven null tests, in which the guest was the host's own atom in a shaken supercell, the resistance came within 1.5% of the clean boundary's, and our margin for a real change is twice that. Without the refined run, what the guests add in the main method moved by a median 0.2% of the clean boundary's resistance, and by at most 3%, in 51 cells of 19 cases. A null test at copper's coherent twin was then 3.6% off, so without that run the margin is 7% at a boundary that reflects under a tenth.", "lab_check": "We found no usable measurement of what a known amount of an impurity adds to a boundary's resistance. On elemental metals' clean boundaries this method missed its lab check, as in earlier studies, since real polycrystals resisted up to several times as much.", "the_dilute_site": {"about": "In r²SCAN, PBEsol and RPBE, on r²SCAN's structures, scaled to each method's lattice, at a fixed length and at 0 K. A negative energy favours the boundary over the guest's lowest site in the bulk. In 20 tests, twice the area moved such an energy by about 0.04 eV on average (3 to 6% of the mean size), and by 0.2 eV at most. The lab check above isn't of these energies.", "sort": "in place of Ir", "distance_from_the_boundary's_plane_A": 1.09, "segregation_energy_eV": {"r²SCAN": -0.9, "PBEsol": -0.88, "RPBE": -0.8}}, "by_coverage": [{"guests_per_nm2": 1.17, "guests'_spacing_along_their_rows_and_between_those_A": [9.0, 9.5], "doubts": ["Some of these results are doubtful; see the notes after them."], "results": {"r²SCAN": {"specific_resistance_fOhm_m2": 0.343, "conductance_per_fOhm_m2": 1.199, "perfect_crystal's_ballistic_conductance_per_fOhm_m2": 2.04, "percent_of_channels_reflected": 41.1, "program's_estimate_of_the_k_sum's_error_in_the_conductance_percent": 0.9}, "PBEsol": {"specific_resistance_fOhm_m2": 0.336, "conductance_per_fOhm_m2": 1.214, "perfect_crystal's_ballistic_conductance_per_fOhm_m2": 2.05, "percent_of_channels_reflected": 40.8, "program's_estimate_of_the_k_sum's_error_in_the_conductance_percent": 0.9}, "LAK": {"specific_resistance_fOhm_m2": 0.358, "conductance_per_fOhm_m2": 1.166, "perfect_crystal's_ballistic_conductance_per_fOhm_m2": 2.0, "percent_of_channels_reflected": 41.8, "program's_estimate_of_the_k_sum's_error_in_the_conductance_percent": 0.8}, "PBEsol+SOC": {"specific_resistance_fOhm_m2": 0.382, "conductance_per_fOhm_m2": 1.114, "perfect_crystal's_ballistic_conductance_per_fOhm_m2": 1.94, "percent_of_channels_reflected": 42.5, "program's_estimate_of_the_k_sum's_error_in_the_conductance_percent": 1.0}}, "clean_boundary's_specific_resistance_fOhm_m2": {"r²SCAN": 0.284, "PBEsol": 0.279, "LAK": 0.298, "PBEsol+SOC": 0.328}, "added_resistance_fOhm_m2": {"r²SCAN": 0.059, "PBEsol": 0.058, "LAK": 0.06, "PBEsol+SOC": 0.054}, "added_as_percent_of_the_clean": {"r²SCAN": 21, "PBEsol": 21, "LAK": 20, "PBEsol+SOC": 16}, "agreement": "All 4 methods with a value have it raise the resistance, by 16% to 21%.", "in_r²SCAN": {"guest's_neighbours_within_1.25_times_its_shortest_bonds_A": {"Ir": [2.31, 2.37, 2.37, 2.37, 2.82, 2.82]}, "widening_over_the_clean_boundary_A": 0.0, "grains'_slide_from_the_start_A": 0.0, "largest_change_in_a_distance_under_3.5_A_from_the_start_A": 0.01, "guest's_Bader_charge_e": -0.24}, "notes_on_the_results": {"doubts": ["In r²SCAN and PBEsol and LAK and PBEsol+SOC this cell or the clean one lacks the second, refined self-consistent run, so their difference is less sure."]}}, {"guests_per_nm2": 2.72, "guests'_spacing_along_their_rows_and_between_those_A": [6.1, 6.0], "doubts": ["Some of these results are doubtful; see the notes after them."], "results": {"r²SCAN": {"specific_resistance_fOhm_m2": 0.434, "conductance_per_fOhm_m2": 1.081, "perfect_crystal's_ballistic_conductance_per_fOhm_m2": 2.04, "percent_of_channels_reflected": 46.9, "program's_estimate_of_the_k_sum's_error_in_the_conductance_percent": 0.8}, "PBEsol": {"specific_resistance_fOhm_m2": 0.427, "conductance_per_fOhm_m2": 1.093, "perfect_crystal's_ballistic_conductance_per_fOhm_m2": 2.05, "percent_of_channels_reflected": 46.7, "program's_estimate_of_the_k_sum's_error_in_the_conductance_percent": 0.8}, "LAK": {"specific_resistance_fOhm_m2": 0.451, "conductance_per_fOhm_m2": 1.053, "perfect_crystal's_ballistic_conductance_per_fOhm_m2": 2.01, "percent_of_channels_reflected": 47.5, "program's_estimate_of_the_k_sum's_error_in_the_conductance_percent": 0.8}, "PBEsol+SOC": {"specific_resistance_fOhm_m2": 0.464, "conductance_per_fOhm_m2": 1.02, "perfect_crystal's_ballistic_conductance_per_fOhm_m2": 1.94, "percent_of_channels_reflected": 47.3, "program's_estimate_of_the_k_sum's_error_in_the_conductance_percent": 0.9}}, "clean_boundary's_specific_resistance_fOhm_m2": {"r²SCAN": 0.284, "PBEsol": 0.279, "LAK": 0.298, "PBEsol+SOC": 0.328}, "added_resistance_fOhm_m2": {"r²SCAN": 0.15, "PBEsol": 0.149, "LAK": 0.153, "PBEsol+SOC": 0.136}, "added_as_percent_of_the_clean": {"r²SCAN": 53, "PBEsol": 53, "LAK": 51, "PBEsol+SOC": 41}, "agreement": "All 4 methods with a value have it raise the resistance, by 41% to 53%.", "in_r²SCAN": {"guest's_neighbours_within_1.25_times_its_shortest_bonds_A": {"Ir": [2.3, 2.33, 2.34, 2.43, 2.85]}, "widening_over_the_clean_boundary_A": 0.02, "grains'_slide_from_the_start_A": 0.09, "largest_change_in_a_distance_under_3.5_A_from_the_start_A": 0.46, "guest's_Bader_charge_e": -0.23}, "notes_on_the_results": {"doubts": ["In r²SCAN and PBEsol and LAK and PBEsol+SOC this cell or the clean one lacks the second, refined self-consistent run, so their difference is less sure."]}}, {"guests_per_nm2": 8.16, "guests'_spacing_along_their_rows_and_between_those_A": [2.7, 4.5], "doubts": ["Some of these results are doubtful; see the notes after them."], "results": {"r²SCAN": {"specific_resistance_fOhm_m2": 0.809, "conductance_per_fOhm_m2": 0.7691, "perfect_crystal's_ballistic_conductance_per_fOhm_m2": 2.04, "percent_of_channels_reflected": 62.2, "program's_estimate_of_the_k_sum's_error_in_the_conductance_percent": 0.8}, "PBEsol": {"specific_resistance_fOhm_m2": 0.787, "conductance_per_fOhm_m2": 0.7849, "perfect_crystal's_ballistic_conductance_per_fOhm_m2": 2.05, "percent_of_channels_reflected": 61.7, "program's_estimate_of_the_k_sum's_error_in_the_conductance_percent": 0.8}, "LAK": {"specific_resistance_fOhm_m2": 0.845, "conductance_per_fOhm_m2": 0.7442, "perfect_crystal's_ballistic_conductance_per_fOhm_m2": 2.01, "percent_of_channels_reflected": 62.9, "program's_estimate_of_the_k_sum's_error_in_the_conductance_percent": 0.8}, "PBEsol+SOC": {"specific_resistance_fOhm_m2": 0.791, "conductance_per_fOhm_m2": 0.7654, "perfect_crystal's_ballistic_conductance_per_fOhm_m2": 1.94, "percent_of_channels_reflected": 60.6, "program's_estimate_of_the_k_sum's_error_in_the_conductance_percent": 0.8}}, "clean_boundary's_specific_resistance_fOhm_m2": {"r²SCAN": 0.284, "PBEsol": 0.279, "LAK": 0.298, "PBEsol+SOC": 0.328}, "added_resistance_fOhm_m2": {"r²SCAN": 0.525, "PBEsol": 0.508, "LAK": 0.547, "PBEsol+SOC": 0.463}, "added_as_percent_of_the_clean": {"r²SCAN": 185, "PBEsol": 182, "LAK": 183, "PBEsol+SOC": 141}, "agreement": "All 4 methods with a value have it raise the resistance, by 141% to 185%.", "in_r²SCAN": {"guest's_neighbours_within_1.25_times_its_shortest_bonds_A": {"Ir": [2.28, 2.32, 2.32, 2.42], "S": [2.72, 2.72]}, "widening_over_the_clean_boundary_A": 0.11, "grains'_slide_from_the_start_A": 0.16, "largest_change_in_a_distance_under_3.5_A_from_the_start_A": 0.16, "guest's_Bader_charge_e": -0.23}, "notes_on_the_results": {"doubts": ["In r²SCAN and PBEsol and LAK and PBEsol+SOC this cell or the clean one lacks the second, refined self-consistent run, so their difference is less sure.", "In the transmission's longer slab r²SCAN leaves a force of 0.10 eV/Å on a relaxed atom."]}}], "the_boundary": {"about": "In r²SCAN, for the clean boundary in the periodic bicrystal. A bond joins atoms within 3.28 Å. An atom is disturbed if its neighbours lie, as a root mean square, over a tenth of the shortest bond from their places in either grain.", "lattice_constants_A": [3.845, 3.845, 3.845], "energy_J_m2": 0.605, "excess_volume_A3_per_A2": 0.13, "repeat's_area_A2": 12.3, "the_boundary's_plane_is": "a mirror", "disturbed_atoms_per_nm2": 24.5, "net_bonds_missing_per_nm2": 8.2, "shortest_distances_A": {"bicrystal": {"Ir–Ir": 2.58}, "bulk": {"Ir–Ir": 2.72}}}, "structure_at_8.16_guests_per_nm2": {"guest's_place_among_the_atoms_between_counted_from_0": 7, "repeat_in_the_plane_A": [[2.7188, 0.0, 0.0], [1.3594, 4.5086, 0.0]], "lower_crystal": {"fills_the_heights_below_A": 2.942, "vectors_A": [[-2.7188, 0.0, 0.0], [1.3594, -4.5086, 0.0], [1.3594, -2.0494, 1.1593]], "atoms_A": [["Ir", 2.038, 3.47, 7.0]]}, "atoms_between_A": [["Ir", 0.678, 0.602, 3.532], ["Ir", 3.397, 3.06, 4.697], ["Ir", 2.038, 1.004, 5.852], ["Ir", 2.038, 3.461, 6.98], ["Ir", 0.678, 1.431, 8.209], ["Ir", 3.397, 3.867, 9.235], ["Ir", 2.038, 1.854, 10.554], ["S", 0.678, 0.476, 11.834], ["Ir", 3.397, 2.395, 13.065], ["Ir", 2.038, 4.432, 14.188], ["Ir", 2.038, 2.022, 15.351], ["Ir", 3.397, 4.049, 16.523], ["Ir", 0.679, 1.583, 17.671], ["Ir", 2.038, 3.646, 18.821], ["Ir", 2.038, 1.186, 19.994], ["Ir", 3.397, 3.231, 21.151], ["Ir", 0.679, 0.77, 22.305]], "upper_crystal": {"fills_the_heights_above_A": 22.896, "vectors_A": [[2.7188, 0.0, 0.0], [-1.3594, 4.5086, 0.0], [-1.3594, 2.0494, 1.1593]], "atoms_A": [["Ir", 2.038, 3.642, 18.838]]}}, "run_times": ["r²SCAN relaxation between two leads, in our DFT code, 2 runs (29 atoms): 38 to 108 s each on 16 vCPUs (AMD EPYC).", "r²SCAN relaxation of a bicrystal and its third vector, in our DFT code (154 atoms): 643 s on 32 vCPUs (Intel Xeon).", "r²SCAN relaxation of a bicrystal and its third vector, in our DFT code (154 atoms): 13 s on one H200.", "r²SCAN relaxation between two leads, in our DFT code, 2 runs (87 to 203 atoms): 210 to 989 s each on 32 vCPUs (AMD EPYC).", "r²SCAN transmission in our DFT code, 2 runs (129 to 301 atoms): 134 to 619 s each on one H100.", "PBEsol transmission in our DFT code, 2 runs (129 to 301 atoms): 105 to 417 s each on one H100.", "LAK transmission in our DFT code, 2 runs (129 to 301 atoms): 137 to 697 s each on one H100.", "PBEsol+SOC transmission in our DFT code, 2 runs (129 to 301 atoms): 540 to 4,488 s each on one H100.", "r²SCAN transmission in our DFT code, 2 runs (43 atoms): 221 to 1,516 s each on 16 vCPUs (AMD EPYC, Intel Xeon).", "PBEsol transmission in our DFT code, 2 runs (43 atoms): 133 to 800 s each on 16 vCPUs (AMD EPYC, Intel Xeon).", "LAK transmission in our DFT code, 2 runs (43 atoms): 226 to 750 s each on 16 vCPUs (AMD EPYC, Intel Xeon).", "PBEsol+SOC transmission in our DFT code, 2 runs (43 atoms): 1,418 to 1,476 s each on 32 vCPUs (Intel Xeon).", "r²SCAN relaxation of a bicrystal and its third vector, in our DFT code, 4 runs (22 to 66 atoms): 23 to 206 s each on 16 vCPUs (AMD EPYC, Intel Xeon)."]}